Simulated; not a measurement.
{"formula": "TlEuW2O8", "space_group": "C2/c", "property": "band gap", "method": {"name": "HSE06, without phonons or spin–orbit coupling", "program": "dft", "known_error": "We have no test on trivalent europium, whose empty 4f level may set the gap, and in our tests on three chalcogenides of divalent europium, whose gaps start from 4f levels, HSE06 was 1 to 1.5 eV narrower than the measured gap."}, "notes": ["The least direct gap is taken within one spin.", "Spin–orbit coupling, which is left out, splits a partly filled f shell, and may change this gap markedly.", "Coordinates of k are in the reciprocal axes of the conventional cell.", "The remaining notes are on the crystal's structure and ground state.", "r²SCAN puts Eu's filled 4f levels too high, which narrows the gap of a compound of divalent Eu or closes it, and its volume can be 5% too small. It also binds trivalent Eu too weakly, by about 0.6 eV for each Eu atom beyond its usual error, in our test against measurement.", "r²SCAN can choose the wrong magnetic order, or give one to a crystal that really has none."], "caution": "The crystal's structure or ground state is in some doubt; see the notes after the results.", "values": {"band_gap_eV": 2.67, "gap_type": "between opposite spins", "valence_top_at": "zone-boundary point k = (0, 1, 0)", "conduction_bottom_at": "Γ", "least_direct_gap_eV": 2.7, "least_direct_gap_at": "zone-boundary point k = (0, 1, 0)", "band_gap_with_spin_orbit_eV": null}, "structure": {"cell": {"a": 10.745, "b": 10.61, "c": 7.593, "beta": 130.56}, "sites": [["Tl", "4e", 0, 0.2062, 0.25], ["Eu", "4e", 0, 0.7721, 0.25], ["W", "8f", 0.1948, 0.4992, 0.7329], ["O", "8f", 0.0253, 0.3941, 0.9744], ["O", "8f", 0.1299, 0.0785, 0.6916], ["O", "8f", 0.1888, 0.4288, 0.4401], ["O", "8f", 0.2299, 0.1564, 0.1331]], "relaxed_in": "r²SCAN", "starting_structure": "a calculated one from the Materials Project"}, "ground_state": {"method": "r²SCAN", "program": "dft", "energy_above_hull_meV_per_atom": 0, "band_gap_eV": 0.43, "band_gap_with_spin_orbit_eV": 0.46, "magnetic_order": "ferromagnetic", "kind_of_order_is_decided_in_this_method": false}, "notes_on_the_results": {"notes": ["The valence top is in the minority spin, and the conduction bottom in the other.", "HSE06 with spin–orbit coupling isn't set up here for magnets. The change that the coupling makes in r²SCAN would leave a gap of 2.70 eV, but what it does to this partly filled shell there needn't hold in HSE06.", "The remaining notes are on the crystal's structure and ground state.", "Its Eu has a moment of about 6 μB, which marks it as trivalent, or nearly so. The real trivalent ion has no moment in its ground state, since its orbital moment, which is left out here, cancels its spin. r²SCAN also puts its one empty majority-spin 4f level at or just above the Fermi level, which closes any real gap or makes it far too narrow.", "The magnetic order is undecided, since the lowest states are too close to rank with confidence."]}, "run_times": {"this_property": ["HSE06 single point with band energies (24 atoms, 3×3×3 k-mesh, bands at 7 k-points, spin-polarised): 3.3 min on 16 vCPUs (Intel Xeon)."]}}